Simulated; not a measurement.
{"formula": "RhPt2Zn6", "space_group": "C2/m", "property": "relaxed structure and formation energy", "method": {"name": "r²SCAN", "program": "our DFT code", "known_error": "On alloys and other crystals with few anions or none in our tests, it missed measured formation enthalpies by 0.05 eV per atom and volumes by 1.5% on average. Its competing phases and elements may have used any of our builds. Put on one zero, their energies agreed within 0.13 meV per atom in nine of ten, but about one magnetic run in fifty ended in another state."}, "notes": ["The values with spin–orbit coupling rest on a further run, with no atom moved. All the others leave it out. In our tests on six compounds, our DFT code and VASP differed by 0.01 eV per atom on average in the coupling's effect on the formation energy.", "The hull is built from a list of measured and predicted phases of these elements, in the same method. Most of those were relaxed by a learned potential and then loosely by DFT, which in a few left the potential's cell as it was.", "In our tests the cohesive energies of 22 transition metals missed by 0.4 eV per atom on average, and a compound carries its elements' errors in proportion.", "The states at the Fermi level are averaged over about 0.1 eV.", "A label such as Zn1 counts that element's sites, in the structure's order.", "The formation energy is relative to fcc Rh, fcc Pt and hcp Zn.", "Our list of phases has no other structure of this formula, so none was compared."], "values": {"formation_energy_eV_per_atom": -0.44, "energy_above_hull_meV_per_atom": 49, "cohesive_energy_eV_per_atom": 3.29, "band_gap_eV": 0.0, "states_at_fermi_level_per_eV_per_atom": 0.23, "unenhanced_sommerfeld_coefficient_mJ_per_K2_per_mol_of_atoms": 0.54, "density_g_per_cm3": 11.7, "volume_Å3_per_atom": 13.96, "magnetic_order": "none", "formation_energy_with_spin_orbit_eV_per_atom": -0.425, "band_gap_with_spin_orbit_eV": 0.0, "states_at_fermi_level_with_spin_orbit_per_eV_per_atom": 0.24, "dimensions_of_bonding": 3, "is_polar": false, "nearest_neighbours_Å": {"Pt–Zn": 2.57, "Rh–Zn": 2.59, "Zn–Zn": 2.62}, "neighbours": {"Rh": "8 Zn (6 at 2.59 and 2 at 2.66 Å) and 4 Pt at 2.92 Å [cuboctahedron]", "Pt": "10 Zn at 2.57 to 2.76 Å and 2 Rh at 2.92 Å [cuboctahedron]", "Zn1": "3 Pt (1 at 2.57 and 2 at 2.60 Å), 1 Rh at 2.59 Å and 8 Zn at 2.62 to 2.89 Å [cuboctahedron]", "Zn2": "9 Zn at 2.62 to 2.89 Å and 3 Pt (1 at 2.66 and 2 at 2.71 Å) [cuboctahedron]", "Zn3": "3 Rh (2 at 2.59 and 1 at 2.66 Å), 4 Pt (1 at 2.68, 2 at 2.69 and 1 at 2.76 Å) and 5 Zn (1 at 2.73, 2 at 2.76 and 2 at 2.84 Å) [cuboctahedron]"}, "shortest_distances_of_other_pairs_Å": {"Rh–Rh": 3.97, "Pt–Pt": 3.97}, "lowest_mixture_of_other_formulas": [{"formula": "Pt7Zn12", "space_group": "Pbam", "share_of_atoms": 0.528, "formation_energy_eV_per_atom": -0.542, "structure_is_from": "the Materials Project"}, {"formula": "Rh2Zn5", "space_group": "Pbam", "share_of_atoms": 0.389, "formation_energy_eV_per_atom": -0.411, "structure_is_by_analogy": true}, {"formula": "PtZn2", "space_group": "Cmcm", "share_of_atoms": 0.083, "formation_energy_eV_per_atom": -0.512, "structure_is_from": "Alexandria"}], "energy_above_that_mixture_meV_per_atom": 49}, "structure": {"cell": {"a": 8.018, "b": 3.965, "c": 8.06, "beta": 101.25}, "sites": [["Rh", "2a", 0, 0, 0], ["Pt", "4i", 0.3196, 0, 0.7646], ["Zn", "4i", 0.0057, 0, 0.3227], ["Zn", "4i", 0.3343, 0, 0.4381], ["Zn", "4i", 0.3369, 0, 0.0999]], "relaxed_in": "r²SCAN", "before_relaxation": {"source": "a calculated one from the Alexandria database", "space_group": "C2/m", "cell": {"a": 8.15, "b": 3.992, "c": 8.214, "beta": 102.12}, "sites": [["Rh", "2a", 0, 0, 0], ["Pt", "4i", 0.3209, 0, 0.7639], ["Zn", "4i", 0.0039, 0, 0.3204], ["Zn", "4i", 0.3333, 0, 0.4384], ["Zn", "4i", 0.3363, 0, 0.0993]]}}, "notes_on_the_results": {"notes": ["DFT reaches this structure both by itself and after a learned potential has taken the relaxation's first steps. No distortion of lower symmetry was looked for, except any that an order of spins or orbitals brings, so the crystal may be unstable against one.", "No lower state came from starting with parallel or opposed spins."]}, "run_times": {"relaxation_and_ground_state": ["The learned potential PET-MAD, first guess at the structure, which DFT may not use (9 atoms): 11 s on 4 vCPUs (Intel Xeon).", "Our DFT code, r²SCAN single point, 6 runs (9 atoms): from 10 s (300 k-points, light settings) to 18 s (81 k-points, spin-polarised) on 4 vCPUs (AMD EPYC), summing to 79 s.", "Our DFT code, r²SCAN single point, 9 runs: from 7 s (9 atoms, 288 k-points, spin-polarised, light settings) to 25 s (18 atoms, 144 k-points, spin-polarised, light settings) on 16 vCPUs (AMD EPYC), summing to 2.2 min.", "Our DFT code, r²SCAN relaxation, 4 runs (9 atoms): from 6 s (128 k-points, 5 steps) to 20 s (768 k-points, 4 steps) on 16 vCPUs (AMD EPYC), summing to 55 s.", "Our DFT code, r²SCAN single point with band energies (9 atoms, 384 k-points, bands at 451 k-points): 17 s on 16 vCPUs (AMD EPYC).", "Our DFT code, r²SCAN single point with density of states (9 atoms, 192 k-points, 1,536-point k-mesh for the density of states): 12 s on 16 vCPUs (AMD EPYC).", "Our DFT code, r²SCAN+SOC single point with density of states (9 atoms, 192 k-points, 1,536-point k-mesh for the density of states): 38 s on 16 vCPUs (AMD EPYC).", "Together these used 75 vCPU-minutes."]}}